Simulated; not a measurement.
{"formula": "La2Pd3AgSn4", "space_group": "P-4m2", "property": "relaxed structure and formation energy", "method": {"name": "r²SCAN", "program": "dft", "known_error": "On alloys and other crystals with few anions or none in our tests, it missed measured formation enthalpies by 0.05 eV per atom and volumes by 1.5% on average. Its competing phases and elements may have used any of our builds. Put on one zero, their energies agreed within 0.13 meV per atom in nine of ten, but about one magnetic run in fifty ended in another state."}, "notes": ["A learned potential took the relaxation's first steps, and DFT finished it. No distortion of lower symmetry was looked for, except any that an order of spins or orbitals brings, so the crystal may be unstable against one.", "The values with spin–orbit coupling rest on a further run, with no atom moved. All the others leave it out.", "The hull is built from a list of measured and predicted phases of these elements, in the same method. Most of those were relaxed by a learned potential and then loosely by DFT, which in a few left the potential's cell as it was.", "In our tests the cohesive energies of 22 transition metals missed by 0.4 eV per atom on average, and a compound carries its elements' errors in proportion.", "The states at the Fermi level are averaged over about 0.1 eV.", "A label such as Pd1 counts that element's sites, in the structure's order.", "The formation energy is relative to double hcp La, fcc Pd (ferromagnetic in r²SCAN, unlike the real metal; the moments lower that metal by about 10 meV per Pd atom), fcc Ag and grey Sn.", "Our list of phases has no other structure of this formula, so none was compared.", "r²SCAN puts grey tin, the reference for Sn, about 0.1 eV per atom too far below white tin, the metal (against the real difference in Mehl et al., arXiv:2010.07168). So a metal's formation energy can be about 0.1 eV too high for each Sn atom, as our fit to measured intermetallics also finds, with a wide scatter. That changes its energy above the hull only where elemental Sn is a competing phase."], "values": {"formation_energy_eV_per_atom": -0.773, "energy_above_hull_meV_per_atom": 6, "cohesive_energy_eV_per_atom": 4.38, "band_gap_eV": 0.0, "states_at_fermi_level_per_eV_per_atom": 0.44, "unenhanced_sommerfeld_coefficient_mJ_per_K2_per_mol_of_atoms": 1.04, "density_g_per_cm3": 8.48, "volume_Å3_per_atom": 23.09, "magnetic_order": "none", "formation_energy_with_spin_orbit_eV_per_atom": -0.771, "band_gap_with_spin_orbit_eV": 0.0, "states_at_fermi_level_with_spin_orbit_per_eV_per_atom": 0.44, "dimensions_of_bonding": 3, "is_polar": false, "nearest_neighbours_Å": {"Pd–Sn": 2.62, "Ag–Sn": 2.72, "La–Sn": 3.47}, "neighbours": {"La": "8 Sn (4 at 3.47 and 4 at 3.60 Å), 6 Pd (4 at 3.53 and 2 at 3.54 Å) and 2 Ag at 3.54 Å [1 more Sn at 4.16 Å]", "Pd1": "4 Sn at 2.72 Å, 4 Ag at 3.25 Å and 4 La at 3.54 Å", "Pd2": "5 Sn (1 at 2.62 and 4 at 2.68 Å) and 4 La at 3.53 Å", "Ag": "4 Sn at 2.72 Å, 4 Pd at 3.25 Å and 4 La at 3.54 Å", "Sn1 and Sn2": "4 Pd at 2.68 Å, 4 Sn at 3.25 Å and 4 La at 3.60 Å [distorted cuboctahedron]", "Sn3": "3 Pd (1 at 2.62 and 2 at 2.72 Å), 2 Ag at 2.72 Å and 4 La at 3.47 Å [1 more La at 4.16 Å]"}, "lowest_mixture_of_other_formulas": [{"formula": "LaPd2Sn2", "space_group": "P4/nmm", "share_of_atoms": 0.5, "formation_energy_eV_per_atom": -0.861, "structure_is_by_analogy": true}, {"formula": "LaPdAgSn2", "space_group": "P4/nmm", "share_of_atoms": 0.5, "formation_energy_eV_per_atom": -0.696, "structure_is_from": "OQMD"}], "energy_above_that_mixture_meV_per_atom": 6}, "structure": {"cell": {"a": 4.593, "c": 10.945}, "sites": [["La", "2g", 0, 0.5, 0.2465], ["Pd", "1a", 0, 0, 0], ["Pd", "2g", 0, 0.5, 0.6269], ["Ag", "1b", 0.5, 0.5, 0], ["Sn", "1c", 0.5, 0.5, 0.5], ["Sn", "1d", 0, 0, 0.5], ["Sn", "2g", 0, 0.5, 0.8661]], "relaxed_in": "r²SCAN", "before_relaxation": {"source": "a calculated one from the Alexandria database", "space_group": "P-4m2", "cell": {"a": 4.629, "c": 10.961}, "sites": [["La", "2g", 0, 0.5, 0.2457], ["Pd", "1a", 0, 0, 0], ["Pd", "2g", 0, 0.5, 0.6264], ["Ag", "1b", 0.5, 0.5, 0], ["Sn", "1c", 0.5, 0.5, 0.5], ["Sn", "1d", 0, 0, 0.5], ["Sn", "2g", 0, 0.5, 0.8652]]}}, "notes_on_the_results": {"notes": ["No lower state came from starting with parallel or opposed spins."]}, "run_times": {"relaxation_and_ground_state": ["The learned potential PET-MAD, first guess at the structure, which DFT may not use (10 atoms): 14 s on 4 vCPUs (AMD EPYC).", "r²SCAN single point, 7 runs (10 atoms): from 15 s (144 k-points, light settings) to 35 s (384 k-points) on 4 vCPUs (AMD EPYC), summing to 2.7 min.", "r²SCAN single point, 4 runs (20 atoms, 72 k-points, spin-polarised, light settings): 18 to 30 s each on 16 vCPUs (AMD EPYC), summing to 93 s.", "r²SCAN relaxation (10 atoms, 192 k-points, 5 steps): 14 s on 16 vCPUs (AMD EPYC).", "r²SCAN single point with band energies (10 atoms, 196 k-points, bands at 111 k-points): 14 s on 16 vCPUs (AMD EPYC).", "r²SCAN single point with density of states (10 atoms, 147 k-points, 1,176-point k-mesh for the density of states): 15 s on 16 vCPUs (AMD EPYC).", "r²SCAN+SOC single point with density of states (10 atoms, 147 k-points, 1,176-point k-mesh for the density of states): 50 s on 16 vCPUs (AMD EPYC).", "Together these used 61 vCPU-minutes."]}}